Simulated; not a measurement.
{"formula": "Ba12Au6Sn", "space_group": "Im-3", "property": "relaxed structure and formation energy", "method": {"name": "r²SCAN", "program": "dft", "known_error": "On alloys and other crystals with few anions or none in our tests, it missed measured formation enthalpies by 0.05 eV per atom and volumes by 1.5% on average. Its competing phases and elements may have used any of our builds. Put on one zero, their energies agreed within 0.13 meV per atom in nine of ten, but about one magnetic run in fifty ended in another state."}, "notes": ["A learned potential took the relaxation's first steps, and DFT finished it. No distortion of lower symmetry was looked for, except any that an order of spins or orbitals brings, so the crystal may be unstable against one.", "The values with spin–orbit coupling rest on a further run, with no atom moved and the spins started along c. All the others leave it out.", "The hull is built from a list of measured and predicted phases of these elements, in the same method. Most of those were relaxed by a learned potential and then loosely by DFT, which in a few left the potential's cell as it was.", "In our tests the cohesive energies of 22 transition metals missed by 0.4 eV per atom on average, and a compound carries its elements' errors in proportion.", "The states at the Fermi level are averaged over about 0.1 eV.", "The formation energy is relative to bcc Ba, fcc Au and grey Sn.", "Our list of phases has no other structure of this formula, so none was compared.", "r²SCAN puts grey tin, the reference for Sn, about 0.1 eV per atom too far below white tin, the metal (against the real difference in Mehl et al., arXiv:2010.07168). So a metal's formation energy can be about 0.1 eV too high for each Sn atom, as our fit to measured intermetallics also finds, with a wide scatter. That changes its energy above the hull only where elemental Sn is a competing phase.", "r²SCAN can give a metal moments that are too large, or that the real one lacks, and can choose the wrong order."], "caution": "Some of these results are doubtful; see the notes after them.", "structure": {"cell": {"a": 11.566}, "sites": [["Ba", "24g", 0, 0.1769, 0.3027], ["Au", "12e", 0.1274, 0, 0.5], ["Sn", "2a", 0, 0, 0]], "relaxed_in": "r²SCAN", "before_relaxation": {"source": "a calculated one from the Alexandria database", "space_group": "Im-3", "cell": {"a": 11.647}, "sites": [["Ba", "24g", 0, 0.1781, 0.3004], ["Au", "12e", 0.126, 0, 0.5], ["Sn", "2a", 0, 0, 0]]}}, "values": {"formation_energy_eV_per_atom": -0.607, "energy_above_hull_meV_per_atom": 37, "cohesive_energy_eV_per_atom": 3.15, "band_gap_eV": 0.0, "states_at_fermi_level_per_eV_per_atom": 0.76, "unenhanced_sommerfeld_coefficient_mJ_per_K2_per_mol_of_atoms": 1.79, "density_g_per_cm3": 6.33, "volume_Å3_per_atom": 40.72, "magnetic_order": "ferromagnetic", "kind_of_order_is_decided_in_this_method": true, "net_moment_μB_per_formula_unit": 0.29, "formation_energy_with_spin_orbit_eV_per_atom": -0.605, "band_gap_with_spin_orbit_eV": 0.0, "states_at_fermi_level_with_spin_orbit_per_eV_per_atom": 0.82, "dimensions_of_bonding": 3, "is_polar": false, "nearest_neighbours_Å": {"Au–Au": 2.95, "Ba–Au": 3.21, "Ba–Sn": 4.06}, "neighbours": {"Ba": "3 Au (1 at 3.21 and 2 at 3.40 Å), 1 Sn at 4.06 Å and 1 Ba at 4.09 Å", "Au": "1 Au at 2.95 Å and 6 Ba (2 at 3.21 and 4 at 3.40 Å)", "Sn": "12 Ba at 4.06 Å [icosahedron]"}, "lowest_mixture_of_other_formulas": [{"formula": "Ba3Au2", "space_group": "R-3", "share_of_atoms": 0.526, "formation_energy_eV_per_atom": -0.657, "structure_is_from": "the Materials Project"}, {"formula": "Ba2Au", "space_group": "Fd-3m", "share_of_atoms": 0.316, "formation_energy_eV_per_atom": -0.562, "structure_is_from": "Alexandria"}, {"formula": "Ba2Sn", "space_group": "Pnma", "share_of_atoms": 0.158, "formation_energy_eV_per_atom": -0.769, "structure_is_from": "the Materials Project"}], "energy_above_that_mixture_meV_per_atom": 37}, "notes_on_the_results": {"notes": ["The relaxed crystal is itself among the listed phases, one from Alexandria.", "In its magnetic order, a distortion shifts atoms by up to 0.02 Å, which is averaged out in the structure that is given."]}, "run_times": {"relaxation_and_ground_state": ["The learned potential PET-MAD, first guess at the structure, which DFT may not use (19 atoms): 15 s on 4 vCPUs (AMD EPYC).", "r²SCAN single point, 2 runs (19 atoms): 11 s (4×4×4 k-mesh, light settings) and 31 s (3×3×3 k-mesh, spin-polarised) on 4 vCPUs (Intel Xeon).", "r²SCAN single point, 8 runs (spin-polarised, light settings): from 14 s to 72 s (both of those: 19 atoms, 4×4×4 k-mesh) on 16 vCPUs, summing to 4.0 min.", "r²SCAN relaxation, 3 runs (19 atoms): from 7 s (4×4×4 k-mesh, 5 steps) to 3.0 min (5×5×5 k-mesh, spin-polarised, 4 steps) on 16 vCPUs, summing to 3.5 min.", "r²SCAN single point with band energies (19 atoms, 5×5×5 k-mesh, bands at 78 k-points, spin-polarised): 5.5 min on 16 vCPUs (Intel Xeon).", "r²SCAN single point with density of states (19 atoms, 3×3×3 k-mesh, 6×6×6 k-mesh for the density of states, spin-polarised): 2.0 min on 16 vCPUs (Intel Xeon).", "r²SCAN+SOC single point with density of states (19 atoms, 3×3×3 k-mesh, 6×6×6 k-mesh for the density of states): 41 min on 16 vCPUs (AMD EPYC).", "Together these used 15 vCPU-hours."]}}